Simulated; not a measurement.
{"series": "Ions by the loss of CO from Mn(CO)4X, in the gas", "what_changes": "the ligand X", "about": "These values are gathered from the members' own records, and the series may have further members that aren't given here. A pair of members is compared in the methods that have both. The methods disagree on it if two put it in opposite orders, each by more than any stated margin, and it's otherwise too close to tell if one is within that margin. Signs are counted likewise. A percentage is null where the mean size is within the margin. Agreement between methods doesn't show that they're right.", "quantities": [{"quantity": "the threshold at 0 K of dissociative ionisation, in eV", "methods_and_checks": ["A threshold is the least energy that an electron has to bring for the parts at rest, with no barrier or resonance calculated, and a negative one means that the step gives out energy. Single points in PySCF, in a triple-zeta basis with diffuse functions (quadruple zeta for CCSD(T)), on ωB97X-D3(BJ) structures, with a shared spin–orbit shift and, unless the value is vertical, zero-point energy. A member may never have been made. Each ion has the lowest form that any start reached. Other isomers weren't searched for, and may lie lower. The check that follows covers only the members that are marked as within it. On 16 measured thresholds of dissociative ionisation (of halomethanes, three hydrides and three carbonyls), ωB97M-V is off by a mean of 0.25 eV (2.1%), which passes the limit of 3% that was set beforehand, as do its trends."], "members": [{"member": "e⁻ + MnH(CO)4 → MnH(CO)3⁺ + CO + 2 e⁻ (X = H)", "note": "The methods disagree on the spin of MnH(CO)3⁺: the quartet is lower in PBE0-D3(BJ) and r²SCAN-D4, by up to 0.36 eV. The relaxed MnH(CO)3⁺ is taken as the sextet in every method. ωB97M-V is 0.63 eV from CCSD(T) for this value, so the main value is unsure. Its own record has more doubts.", "ωB97M-V": 8.06, "PBE0-D3(BJ)": 8.74, "r²SCAN-D4": 10.01, "B2GP-PLYP-D3(BJ)": 9.56, "CCSD(T)": 8.69}, {"member": "e⁻ + MnMe(CO)4 → MnMe(CO)3⁺ + CO + 2 e⁻ (X = Me)", "note": "The methods disagree on the spin of MnMe(CO)3⁺: the quartet is lower in r²SCAN-D4, by up to 0.16 eV. The relaxed MnMe(CO)3⁺ is taken as the sextet in every method. ωB97M-V lies 0.64 eV outside the other functionals' range for this value, so the main value is unsure. In smaller compounds of transition metals where it did so, CCSD(T) usually lay towards the others.", "ωB97M-V": 7.62, "PBE0-D3(BJ)": 8.26, "r²SCAN-D4": 9.54, "B2GP-PLYP-D3(BJ)": 9.19}, {"member": "e⁻ + MnEt(CO)4 → MnEt(CO)3⁺ (rearranged) + CO + 2 e⁻ (X = Et)", "note": "MnEt(CO)4 has 1 further Mn–C contact at a bonding distance (2.24 Å) and 1 further Mn–H contact at a bonding distance (1.76 Å). MnEt(CO)3⁺ has 1 stretched or broken Mn–H bond (3.11 Å). So this value isn't comparable with an intact ion's. The methods disagree on the spin of MnEt(CO)3⁺: the quartet is lower in PBE0-D3(BJ) and r²SCAN-D4, by up to 0.51 eV. The relaxed MnEt(CO)3⁺ is taken as the sextet in every method. The methods disagree on the spin of MnEt(CO)3⁺: the doublet is lower in r²SCAN-D4, by up to 0.55 eV. The relaxed MnEt(CO)3⁺ is taken as the sextet in every method. Its own record has more doubts.", "ωB97M-V": 8.2, "PBE0-D3(BJ)": 8.81, "r²SCAN-D4": 10.12, "B2GP-PLYP-D3(BJ)": 10.09}, {"member": "e⁻ + Mn(CF3)(CO)4 → Mn(CF3)(CO)3⁺ (rearranged) + CO + 2 e⁻ (X = CF3, trifluoromethyl)", "note": "Mn(CF3)(CO)3⁺ has 1 stretched or broken F–C bond (2.83 Å) and 1 new Mn–F contact at a bonding distance (1.82 Å). So this value isn't comparable with an intact ion's. The methods disagree on the form of Mn(CF3)(CO)3⁺: another is lower in PBE0-D3(BJ) and r²SCAN-D4, by up to 0.15 eV. The methods disagree on the spin of Mn(CF3)(CO)3⁺: the quartet is lower in r²SCAN-D4, by up to 0.34 eV. The relaxed Mn(CF3)(CO)3⁺ is taken as the sextet in every method. Its own record has more doubts.", "ωB97M-V": 8.35, "PBE0-D3(BJ)": 9.11, "r²SCAN-D4": 10.4, "B2GP-PLYP-D3(BJ)": 9.7}, {"member": "e⁻ + Mn(SiH3)(CO)4 → Mn(SiH3)(CO)3⁺ + CO + 2 e⁻ (X = SiH3, silyl)", "note": "The methods disagree on the spin of Mn(SiH3)(CO)3⁺: the quartet is lower in PBE0-D3(BJ) and r²SCAN-D4, by up to 0.60 eV. The relaxed Mn(SiH3)(CO)3⁺ is taken as the sextet in every method. The methods disagree on the spin of Mn(SiH3)(CO)3⁺: the doublet is lower in r²SCAN-D4 and B2GP-PLYP-D3(BJ), by up to 0.84 eV. The relaxed Mn(SiH3)(CO)3⁺ is taken as the sextet in every method. Its own record has more doubts.", "ωB97M-V": 8.27, "PBE0-D3(BJ)": 8.95, "r²SCAN-D4": 10.23, "B2GP-PLYP-D3(BJ)": 9.97}, {"member": "e⁻ + MnCl(CO)4 → MnCl(CO)3⁺ + CO + 2 e⁻ (X = Cl)", "note": "ωB97M-V lies 0.59 eV outside the other functionals' range for this value, so the main value is unsure. In smaller compounds of transition metals where it did so, CCSD(T) usually lay towards the others.", "ωB97M-V": 7.64, "PBE0-D3(BJ)": 8.24, "r²SCAN-D4": 9.47, "B2GP-PLYP-D3(BJ)": 8.88}, {"member": "e⁻ + MnBr(CO)4 → MnBr(CO)3⁺ + CO + 2 e⁻ (X = Br)", "note": "ωB97M-V lies 0.60 eV outside the other functionals' range for this value, so the main value is unsure. In smaller compounds of transition metals where it did so, CCSD(T) usually lay towards the others.", "ωB97M-V": 7.69, "PBE0-D3(BJ)": 8.3, "r²SCAN-D4": 9.53, "B2GP-PLYP-D3(BJ)": 8.96}, {"member": "e⁻ + MnI(CO)4 → MnI(CO)3⁺ + CO + 2 e⁻ (X = I)", "note": "ωB97M-V lies 0.62 eV outside the other functionals' range for this value, so the main value is unsure. In smaller compounds of transition metals where it did so, CCSD(T) usually lay towards the others.", "ωB97M-V": 7.77, "PBE0-D3(BJ)": 8.39, "r²SCAN-D4": 9.6, "B2GP-PLYP-D3(BJ)": 9.12}], "agreement": {"margin": 0.05, "all methods": {"on_each_member's_sign": {"agree": 8, "disagree": 0}, "on_each_pair's_order": {"agree": 21, "disagree": 5, "too_close_to_tell": 2}}, "PBE0-D3(BJ) against ωB97M-V": {"on_each_member's_sign": {"agree": 8, "disagree": 0}, "on_each_pair's_order": {"agree": 25, "disagree": 0, "too_close_to_tell": 3}, "mean_difference": 0.65, "mean_absolute_difference_as_percent_of_the_mean_size": 8.2, "mean_absolute_difference_in_changes_between_members_as_percent_of_their_mean_size": 16.9}, "r²SCAN-D4 against ωB97M-V": {"on_each_member's_sign": {"agree": 8, "disagree": 0}, "on_each_pair's_order": {"agree": 25, "disagree": 0, "too_close_to_tell": 3}, "mean_difference": 1.91, "mean_absolute_difference_as_percent_of_the_mean_size": 24.1, "mean_absolute_difference_in_changes_between_members_as_percent_of_their_mean_size": 25.0}, "B2GP-PLYP-D3(BJ) against ωB97M-V": {"on_each_member's_sign": {"agree": 8, "disagree": 0}, "on_each_pair's_order": {"agree": 21, "disagree": 5, "too_close_to_tell": 2}, "mean_difference": 1.48, "mean_absolute_difference_as_percent_of_the_mean_size": 18.7, "mean_absolute_difference_in_changes_between_members_as_percent_of_their_mean_size": 74.5}}}, {"quantity": "the threshold at 0 K of dissociative attachment, with the electron on what remains, in eV", "methods_and_checks": ["A threshold is the least energy that an electron has to bring for the parts at rest, with no barrier or resonance calculated, and a negative one means that the step gives out energy. Single points in PySCF, in a triple-zeta basis with diffuse functions (quadruple zeta for CCSD(T)), on ωB97X-D3(BJ) structures, with a shared spin–orbit shift and, unless the value is vertical, zero-point energy. A member may never have been made. Each ion has the lowest form that any start reached. Other isomers weren't searched for, and may lie lower. Thresholds of attachment aren't checked against measurements."], "members": [{"member": "e⁻ + MnH(CO)4 → MnH(CO)3⁻ + CO (X = H)", "note": "The double hybrid lies 1.32 eV outside the other functionals' range for this value. Either side may be wrong, as where one determinant describes a species badly. In ωB97M-V, MnH(CO)3⁻ is a mixture of spins (⟨S²⟩ is 1.44, against 0.75 for a pure doublet), and no energy is corrected for that.", "ωB97M-V": -0.12, "PBE0-D3(BJ)": -0.22, "r²SCAN-D4": -0.08, "B2GP-PLYP-D3(BJ)": 1.24, "CCSD(T)": 0.16}, {"member": "e⁻ + MnMe(CO)4 → MnMe(CO)3⁻ + CO (X = Me)", "note": "The double hybrid lies 1.27 eV outside the other functionals' range for this value. Either side may be wrong, as where one determinant describes a species badly. In the reference determinant of B2GP-PLYP-D3(BJ), MnMe(CO)3⁻ is a mixture of spins (⟨S²⟩ is 1.86, against 0.75 for a pure doublet), which makes B2GP-PLYP-D3(BJ) less sure.", "ωB97M-V": -0.27, "PBE0-D3(BJ)": -0.33, "r²SCAN-D4": -0.38, "B2GP-PLYP-D3(BJ)": 1.0}, {"member": "e⁻ + MnEt(CO)4 → MnEt(CO)3⁻ + CO (X = Et)", "note": "MnEt(CO)4 has 1 further Mn–C contact at a bonding distance (2.24 Å) and 1 further Mn–H contact at a bonding distance (1.76 Å). The double hybrid lies 1.15 eV outside the other functionals' range for this value. Either side may be wrong, as where one determinant describes a species badly. In the reference determinant of B2GP-PLYP-D3(BJ), MnEt(CO)3⁻ is a mixture of spins (⟨S²⟩ is 1.61, against 0.75 for a pure doublet), which makes B2GP-PLYP-D3(BJ) less sure.", "ωB97M-V": 0.01, "PBE0-D3(BJ)": -0.08, "r²SCAN-D4": -0.11, "B2GP-PLYP-D3(BJ)": 1.16}, {"member": "e⁻ + Mn(CF3)(CO)4 → Mn(CF3)(CO)3⁻ + CO (X = CF3, trifluoromethyl)", "note": "The double hybrid lies 0.89 eV outside the other functionals' range for this value. Either side may be wrong, as where one determinant describes a species badly. In the reference determinant of B2GP-PLYP-D3(BJ), Mn(CF3)(CO)3⁻ is a mixture of spins (⟨S²⟩ is 1.71, against 0.75 for a pure doublet), which makes B2GP-PLYP-D3(BJ) less sure.", "ωB97M-V": -0.66, "PBE0-D3(BJ)": -0.77, "r²SCAN-D4": -0.77, "B2GP-PLYP-D3(BJ)": 0.23}, {"member": "e⁻ + Mn(SiH3)(CO)4 → Mn(SiH3)(CO)3⁻ + CO (X = SiH3, silyl)", "note": "The methods disagree on the spin of Mn(SiH3)(CO)3⁻: the quartet is lower in B2GP-PLYP-D3(BJ), by up to 0.28 eV. The relaxed Mn(SiH3)(CO)3⁻ is taken as the doublet in every method. The double hybrid lies 1.35 eV outside the other functionals' range for this value. Either side may be wrong, as where one determinant describes a species badly. Its own record has more doubts.", "ωB97M-V": -0.44, "PBE0-D3(BJ)": -0.5, "r²SCAN-D4": -0.36, "B2GP-PLYP-D3(BJ)": 0.98}, {"member": "e⁻ + MnCl(CO)4 → MnCl(CO)3⁻ + CO (X = Cl)", "note": "The double hybrid lies 0.84 eV outside the other functionals' range for this value. Either side may be wrong, as where one determinant describes a species badly. In the reference determinant of B2GP-PLYP-D3(BJ), MnCl(CO)3⁻ is a mixture of spins (⟨S²⟩ is 1.74, against 0.75 for a pure doublet), which makes B2GP-PLYP-D3(BJ) less sure.", "ωB97M-V": -1.01, "PBE0-D3(BJ)": -1.11, "r²SCAN-D4": -1.18, "B2GP-PLYP-D3(BJ)": -0.17}, {"member": "e⁻ + MnBr(CO)4 → MnBr(CO)3⁻ + CO (X = Br)", "note": "The double hybrid lies 0.82 eV outside the other functionals' range for this value. Either side may be wrong, as where one determinant describes a species badly. In the reference determinant of B2GP-PLYP-D3(BJ), MnBr(CO)3⁻ is a mixture of spins (⟨S²⟩ is 1.73, against 0.75 for a pure doublet), which makes B2GP-PLYP-D3(BJ) less sure.", "ωB97M-V": -1.0, "PBE0-D3(BJ)": -1.07, "r²SCAN-D4": -1.12, "B2GP-PLYP-D3(BJ)": -0.18}, {"member": "e⁻ + MnI(CO)4 → MnI(CO)3⁻ + CO (X = I)", "note": "The double hybrid lies 0.84 eV outside the other functionals' range for this value. Either side may be wrong, as where one determinant describes a species badly. In the reference determinant of B2GP-PLYP-D3(BJ), MnI(CO)3⁻ is a mixture of spins (⟨S²⟩ is 1.70, against 0.75 for a pure doublet), which makes B2GP-PLYP-D3(BJ) less sure.", "ωB97M-V": -1.01, "PBE0-D3(BJ)": -1.02, "r²SCAN-D4": -1.07, "B2GP-PLYP-D3(BJ)": -0.18}], "agreement": {"margin": 0.05, "all methods": {"on_each_member's_sign": {"agree": 3, "disagree": 5}, "on_each_pair's_order": {"agree": 23, "disagree": 1, "too_close_to_tell": 4}}, "PBE0-D3(BJ) against ωB97M-V": {"on_each_member's_sign": {"agree": 7, "disagree": 0, "too_close_to_tell": 1}, "on_each_pair's_order": {"agree": 25, "disagree": 0, "too_close_to_tell": 3}, "mean_difference": -0.075, "mean_absolute_difference_as_percent_of_the_mean_size": 13.3, "mean_absolute_difference_in_changes_between_members_as_percent_of_their_mean_size": 7.4}, "r²SCAN-D4 against ωB97M-V": {"on_each_member's_sign": {"agree": 7, "disagree": 0, "too_close_to_tell": 1}, "on_each_pair's_order": {"agree": 23, "disagree": 0, "too_close_to_tell": 5}, "mean_difference": -0.0713, "mean_absolute_difference_as_percent_of_the_mean_size": 17.9, "mean_absolute_difference_in_changes_between_members_as_percent_of_their_mean_size": 19.5}, "B2GP-PLYP-D3(BJ) against ωB97M-V": {"on_each_member's_sign": {"agree": 3, "disagree": 4, "too_close_to_tell": 1}, "on_each_pair's_order": {"agree": 23, "disagree": 1, "too_close_to_tell": 4}, "mean_difference": 1.07, "mean_absolute_difference_as_percent_of_the_mean_size": 189.8, "mean_absolute_difference_in_changes_between_members_as_percent_of_their_mean_size": 60.0}}}]}